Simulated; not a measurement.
{"formula": "C5H7ClNO4PZn", "space_group": "P2_1/c", "property": "spin–orbit splittings at the band edges", "method": {"name": "r²SCAN with spin–orbit coupling", "program": "dft", "known_error": "In our tests on 11 semiconductors with no atom heavier than tellurium, r²SCAN's split-off energies were typically 5% under the measured ones (in Carrier and Wei, arXiv:cond-mat/0403409), while its gaps are usually too narrow, and its spin splittings have had only one test against measurement (Sakano et al., arXiv:1205.3005)."}, "notes": ["The bands, and so the gap, were made self-consistent with spin–orbit coupling, with no atom moved.", "The crystal has an inversion, which with time reversal keeps every level twofold, so no band's spins are split.", "Coordinates of k are in the reciprocal axes of the conventional cell.", "The remaining notes are on the crystal's structure and ground state.", "The gap in r²SCAN+rVV10 is typically 20 to 30% too narrow, by our tests."], "values": {"r²SCAN_gap_without_the_coupling_eV": 3.73, "r²SCAN_gap_with_the_coupling_eV": 3.72, "valence_top_at": "zone-boundary point k = (0.5, 0.5, −0.5)", "conduction_bottom_at": "near k = (0.5, 0.33, 0)", "valence_spin_splitting_meV": 0, "valence_spin_splitting_coefficient_α_eV_Å": 0, "conduction_spin_splitting_meV": 0, "conduction_spin_splitting_coefficient_α_eV_Å": 0}, "structure": {"cell": {"a": 11.105, "b": 9.323, "c": 8.667, "beta": 107.94}, "sites": [["N", "4e", 0.233, 0.0823, 0.0188], ["H", "4e", 0.0126, 0.2524, 0.1352], ["H", "4e", 0.0256, 0.0221, 0.2895], ["H", "4e", 0.1584, 0.2145, 0.4676], ["H", "4e", 0.178, 0.6674, 0.762], ["H", "4e", 0.2919, 0.1003, 0.9476], ["H", "4e", 0.3061, 0.6214, 0.5738], ["H", "4e", 0.4396, 0.7142, 0.3463], ["Zn", "4e", 0.3638, 0.0202, 0.6529], ["C", "4e", 0.0772, 0.1675, 0.1281], ["C", "4e", 0.0846, 0.039, 0.212], ["C", "4e", 0.1548, 0.1877, 0.0327], ["C", "4e", 0.1681, 0.567, 0.6969], ["C", "4e", 0.2413, 0.5436, 0.5965], ["P", "4e", 0.4616, 0.2142, 0.4118], ["O", "4e", 0.3663, 0.1265, 0.4651], ["O", "4e", 0.4018, 0.1415, 0.8456], ["O", "4e", 0.4163, 0.7582, 0.4383], ["O", "4e", 0.489, 0.6355, 0.212], ["Cl", "4e", 0.1709, 0.5677, 0.1206]], "relaxed_in": "r²SCAN+rVV10", "starting_structure": "a measured one from the Crystallography Open Database"}, "ground_state": {"method": "r²SCAN+rVV10", "program": "dft", "energy_above_hull_meV_per_atom": 125, "magnetic_order": "none"}, "notes_on_the_results": {"notes": ["Without the coupling, neither edge is a threefold level that lies clear of the other bands, so no split-off energy is given.", "The remaining notes are on the crystal's structure and ground state.", "Its volume ends 5% smaller than in the measured structure from which it began. The calculation leaves out thermal and zero-point expansion."]}, "run_times": {"this_property": ["r²SCAN single point, 2 runs (80 atoms): 10 s (12 k-points) and 21 s (48 k-points) on 16 vCPUs (AMD EPYC).", "r²SCAN single point with band energies, 3 runs (80 atoms, 12 k-points): from 21 s (bands at 24 k-points) to 35 s (bands at 61 k-points) on 16 vCPUs (AMD EPYC), summing to 87 s.", "r²SCAN+SOC single point with band energies (80 atoms, 12 k-points, with a search for the band edges over many further k-points): 47 s on 16 vCPUs (AMD EPYC).", "Together these used 44 vCPU-minutes."]}}